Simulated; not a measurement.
{"title": "On fluorinated monoclinic ZrO₂(-111), with 18.0 F per nm², one Zr atom takes 2 CH₃COO in exchange for the surface's halide", "sort": "ligand exchange", "process": "A model of a step in thermal atomic layer etching. Materials and reagents are varied systematically, so this pair needn't be a known or workable etch.", "surface": "fluorinated monoclinic ZrO₂(-111), with 18.0 F per nm². The reacting atom is one of the top Zr atoms, chosen for its bonds to F. As prepared it has 5 F and 3 O as neighbours, of which 1 F is terminal. But the starting surface here is a rebuilt form that a search found, 0.85 eV below the prepared one in r²SCAN+rVV10, in which the Zr atom has already come out onto the surface, 6.4 Å from its site, and has 6 F as neighbours. An O and an F have also traded sites 8 Å from that atom, which gives 0.2 eV of that gain.", "notation": "Each energy is that of its equation's right side less the left, so it's negative where energy is released. What isn't in square brackets is a gas.", "series": [{"series": "On fluorides and fluorinated surfaces, a metal atom takes 2 CH₃COO in exchange for the surface's halide", "what_changes": "the surface", "here": "fluorinated monoclinic ZrO₂(-111), with 18.0 F per nm²"}, {"series": "On fluorinated monoclinic ZrO₂(-111), with 18.0 F per nm², one Zr atom takes 2 of an anionic ligand in exchange for the surface's halide", "what_changes": "the ligand", "here": "CH₃COO"}, {"series": "On fluorinated monoclinic ZrO₂(-111), with 18.0 F per nm², one Zr atom takes one CH₃COO after another", "what_changes": "their number", "here": 2}], "method": {"slab": "The slab was cut from the bulk crystal, with 3 trilayers, of which the lowest is held. Some of the top layer's O were each exchanged for two F, at places that were sought with the learned potential PET-MAD and ranked in r²SCAN+rVV10. That layer is an oxyfluoride, with about a quarter of the F below the surface. Its back has the same ending, which is held too. For this record DFT relaxed all but the 48 held atoms of the slab's 132 (Zr₃₆O₄₈F₄₈), in a periodic cell of 11.97 by 12.18 Å at 114° (1.33 nm²) that is 30 Å high.", "dft": "Plane-wave PAW DFT in our DFT code, with a cutoff of 570 eV (around which the plane waves fade out), the Γ point alone, Gaussian smearing of 0.02 eV and a dipole correction. Each gas is one molecule in a box, at the same cutoff. Structures were converged on r²SCAN+rVV10's own forces, to 0.03 eV/Å unless a doubt says otherwise, by our optimiser, in which a learned potential only chooses the next point. Each energy is then a single point with a search for lower electronic states, magnetic ones included. The values in HSE06-D3(BJ), rev-vdW-DF2, RPBE and ωB97M-V are such single points on r²SCAN+rVV10's structures, and not those methods' own minima or saddles. RPBE has no dispersion term, so can put a state that dispersion binds, as it does a large adsorbed molecule, far too high.", "search": "Each changed surface was searched with the potential PET-MAD-S 1.6, learned from r²SCAN without spin, with D3(BJ) added, in 480 to 768 relaxations from random starts, short hot dynamics, ligands placed anew and hops of anions. Only forms in which every ligand is whole and bonded to the reacting atom, and no other metal atom has moved by over 1.6 Å, were counted. Those counts include a deeper search, from new starts and with more moves of anions, for the starting surface, the surface with 1 CH₃COO on its Zr atom and 1 F fewer, the surface with 2 CH₃COO on its Zr atom and 2 F fewer and the surface without its Zr atom and 4 F. The prepared surface stays the start unless DFT puts another form over 0.1 eV lower. A further search began from a form of the state before that DFT had relaxed. The vacancy was also searched without the limit on moves, which found nothing over 0.1 eV below the given form. More starts were then made from these states' forms and their relatives' (with other ligands, or more or fewer, on this slab or a like one), and most were first relaxed and ranked with a second learned potential. Such a start led DFT to the given form of [the starting surface], [the surface with 1 CH₃COO on its Zr atom and 1 F fewer], [the surface with 2 CH₃COO on its Zr atom and 2 F fewer] and [the surface without its Zr atom and 4 F]. This record's counts and times leave out that ranking, and the starts that weren't kept. Molecules' shapes and spins were searched with the learned potential OrbMol-v2. DFT relaxed the lowest one or few of each, and its own lowest is given. A lower form may exist."}, "known_errors": ["This sort missed our check against the temperatures at which chlorosilanes and TiCl₄ begin to etch fluoride powders, which tests only an order. Over 17 cases, the energy of an atom's whole removal from one flat face in r²SCAN+rVV10 put 28 of 38 like pairs (74%) in the measured order, where the mark was 75% and chance gives 50%. Those cases rest on seven slabs, and no other ligand or sort of surface was tested.", "A search with twice the effort and another seed led DFT to a form of one of the changed surfaces over 0.1 eV lower in 11 of 46 repeated cases (by up to 1.33 eV). Those repeats were made without any deeper search. On halides, slabs with 1.5 to 2.1 times the atoms changed 12 cases' energies by 0.076 eV on average (2.1% of their mean size), and by at most 0.22. VASP, on the same structures and where it found the same total moments, changed 26 cases' energies by 0.035 eV on average (1.3% of their mean size), and by at most 0.18. A finer k-mesh changed 24 cases' energies by 0.007 eV on average (0.2% of their mean size), and by at most 0.08.", "With two or more ligands on the atom, one search alone can miss a far lower form. ", "Molecules and crystals passed our check of the changes between like cases, against measured or tabulated enthalpies, which include the vibrations that these energies lack. r²SCAN+rVV10's mean errors, with their shares of the enthalpies' mean size, were 0.17 eV (5%) for 19 sublimations of halides, 0.10 eV (9%) for 13 gaseous dimers and adducts, 0.31 eV (33%) for 9 gas reactions that each exchange two to four F for Cl (half of it from InF₃ alone) and 0.33 eV (35%) for 4 reactions that form gaseous acetylacetonates. In the first two groups its values mostly lie above the enthalpies. On r²SCAN+rVV10's structures the four shares were 4, 8, 50 and 52% in HSE06-D3(BJ); 11, 10, 39 and 46% in rev-vdW-DF2; 43, 42, 41 and 53% in RPBE; 4, 5, 35 and 24% in ωB97M-V.", "Energies are electronic ones, extrapolated to no smearing, with no zero-point, thermal or entropy terms and no spin–orbit coupling. They hold for this slab and coverage, and the slab's size wasn't varied for this case.", "These are differences between minima. No barrier was calculated, nor any decomposition of the ligands, and each gas is the one written molecule, though some would condense or form larger ones."], "doubts": ["Some of these results are doubtful; see the notes after them."], "values": [{"quantity": "energy to take up the last ligand from its acid", "definition": "[the surface with 1 CH₃COO on its Zr atom and 1 F fewer] + CH₃COOH → [the surface with 2 CH₃COO on its Zr atom and 2 F fewer] + HF", "eV": {"r²SCAN+rVV10": -0.34, "rev-vdW-DF2": -0.04, "RPBE": 0.96, "ωB97M-V": -0.32}}, {"quantity": "energy for the atom to leave with its ligands", "definition": "[the surface with 2 CH₃COO on its Zr atom and 2 F fewer] → [the surface without its Zr atom and 4 F] + ZrF₂(CH₃COO)₂", "eV": {"r²SCAN+rVV10": 3.83, "HSE06-D3(BJ)": 3.62, "rev-vdW-DF2": 2.88, "ωB97M-V": 3.97}}, {"quantity": "energy for the atom to leave as its plain halide", "definition": "[the starting surface] → [the surface without its Zr atom and 4 F] + ZrF₄", "eV": {"r²SCAN+rVV10": 2.66, "HSE06-D3(BJ)": 2.46, "rev-vdW-DF2": 2.09, "RPBE": 0.89, "ωB97M-V": 2.71}, "agreement": "The 4 methods with dispersion agree on the sign, and span 0.62 eV, or 23% of r²SCAN+rVV10's value. RPBE, without dispersion, has the same sign as r²SCAN+rVV10."}, {"quantity": "energy of the whole removal from this site", "definition": "[the starting surface] + 2 CH₃COOH → [the surface without its Zr atom and 4 F] + ZrF₂(CH₃COO)₂ + 2 HF", "eV": {"r²SCAN+rVV10": 2.83, "HSE06-D3(BJ)": 2.68, "rev-vdW-DF2": 2.41, "RPBE": 1.58, "ωB97M-V": 2.84}, "agreement": "The 4 methods with dispersion agree on the sign, and span 0.43 eV, or 15% of r²SCAN+rVV10's value. RPBE, without dispersion, has the same sign as r²SCAN+rVV10."}], "notes": ["With 1 CH₃COO, 1 of the surface's own O has changed site. That state's energy includes this, on which the methods can differ much.", "With 1 CH₃COO, the Zr atom has moved 6.7 Å from its place in the rebuilt surface.", "With 2 CH₃COO, 2 of the surface's own O have changed site. That state's energy includes this, on which the methods can differ much.", "With 2 CH₃COO, the Zr atom has sunk back towards the slab, which undoes part of the rebuilding."], "states": {"about": "All of these are r²SCAN+rVV10's, unless a key names another method. An atom's number is its place in the cell, and a bonded neighbour is any atom within about 1.3 times the sum of the covalent radii. A slab's gap and edges are those of the whole thin slab at its k-points, surface states and underside included, so they aren't the material's own. Where a molecule has no bound empty level, its LUMO is a state of its box. The dipole is the whole cell's, and is positive where its positive end is on top. Numbers differ from state to state. Positions are those of the reacting atom, its ligands and their bonded neighbours, or of the atoms around a vacancy, with the vacuum along +z.", "each": [{"state": "the starting surface", "formula": "Zr₃₆O₄₈F₄₈", "other_starts_relaxed_by_dft_lie_higher_by_eV": [0.19, 0.33, 0.33, 0.37, 0.37, 0.43, 0.43, 0.85], "bonded_neighbours_Å": {"Zr112": "F128 1.89, F131 1.89, F95 1.90, F124 2.22, F130 2.22, F127 2.24"}, "bonds_that_tie_it_to_the_surface_Å": {"Zr112": [2.22, 2.22, 2.24]}, "bader_charges_e": {"Zr112": 2.82}, "gap_eV": {"r²SCAN+rVV10": 4.6, "HSE06-D3(BJ)": 5.74}, "band_edges_from_the_vacuum_eV": {"r²SCAN+rVV10": {"highest_filled": -9.79, "lowest_empty": -5.18}, "HSE06-D3(BJ)": {"highest_filled": -10.65, "lowest_empty": -4.91}}, "dipole_e_Å": -0.2, "positions_Å": "F95 0.27 -3.77 18.82; Zr112 -0.48 -2.16 18.16; F124 -1.20 -0.70 16.65; F127 0.88 -2.41 16.40; F128 -1.99 -1.82 19.26; F130 -1.85 -3.40 16.92; F131 0.73 -0.84 18.77"}, {"state": "the surface with 1 CH₃COO on its Zr atom and 1 F fewer", "formula": "Zr₃₆C₂H₃O₅₀F₄₇", "other_starts_relaxed_by_dft_lie_higher_by_eV": [0.3, 0.43, 0.49, 0.49, 0.66, 1.29, 1.36, 1.42, 1.44], "bonded_neighbours_Å": {"Zr112": "F101 1.88, F129 1.89, F131 2.07, F125 2.20, F128 2.21, O135 2.09"}, "bonds_that_tie_it_to_the_surface_Å": {"Zr112": [2.07, 2.2, 2.21]}, "ligands'_bonds_to_metal_atoms_Å": ["CH₃COO: O132–Zr98 2.59, O132–Zr107 2.26, O135–Zr112 2.09"], "rise_from_its_starting_place_Å": -0.07, "bader_charges_e": {"Zr112": 2.83, "O132": -1.28, "O135": -1.26, "sum over the ligands": -0.63}, "gap_eV": {"r²SCAN+rVV10": 4.54, "HSE06-D3(BJ)": 5.68}, "dipole_e_Å": 0.19}, {"state": "the surface with 2 CH₃COO on its Zr atom and 2 F fewer", "formula": "Zr₃₆C₄H₆O₅₂F₄₆", "other_starts_relaxed_by_dft_lie_higher_by_eV": [0.09, 0.18, 0.2, 0.42, 1.41, 1.41, 1.48, 1.61], "bonded_neighbours_Å": {"Zr112": "F129 1.90, F118 2.15, F124 2.23, F121 2.24, O134 2.07, O138 2.13, O109 2.19"}, "bonds_that_tie_it_to_the_surface_Å": {"Zr112": [2.15, 2.19, 2.23, 2.24]}, "ligands'_bonds_to_metal_atoms_Å": ["CH₃COO: O131–Zr105 2.15, O134–Zr112 2.07", "CH₃COO: O138–Zr112 2.13, O141–Zr107 2.11"], "rise_from_its_starting_place_Å": -1.31, "bader_charges_e": {"Zr112": 2.82, "O131": -1.26, "O134": -1.27, "O138": -1.25, "O141": -1.27, "sum over the ligands": -1.23}, "gap_eV": {"r²SCAN+rVV10": 4.6, "HSE06-D3(BJ)": 5.76}, "band_edges_from_the_vacuum_eV": {"r²SCAN+rVV10": {"highest_filled": -8.49, "lowest_empty": -3.89}, "HSE06-D3(BJ)": {"highest_filled": -9.38, "lowest_empty": -3.62}}, "dipole_e_Å": 0.73, "positions_Å": "Zr105 -1.29 6.95 14.71; Zr107 -4.20 2.09 14.67; O109 -2.18 1.69 14.89; Zr112 -1.51 2.38 16.85; F118 0.41 2.30 15.89; F121 -3.43 3.32 16.20; F124 -1.23 0.18 16.61; F129 -0.52 2.12 18.45; O131 -0.55 6.53 16.69; C132 -0.54 5.47 17.40; C133 0.10 5.52 18.74; O134 -1.09 4.40 17.01; H135 0.93 6.23 18.73; H136 0.43 4.53 19.04; H137 -0.65 5.87 19.45; O138 -3.09 1.57 18.03; C139 -4.21 1.13 17.68; C140 -5.21 0.75 18.71; O141 -4.52 0.99 16.44; H142 -5.56 -0.26 18.51; H143 -4.79 0.84 19.70; H144 -6.08 1.40 18.58"}, {"state": "CH₃COOH", "formula": "C₂H₄O₂", "bonded_neighbours_Å": {"H1": "O2 0.97"}, "bader_charges_e": {"H1": 0.59, "O5": -1.23}}, {"state": "HF", "formula": "HF", "bonded_neighbours_Å": {"H1": "F2 0.92"}, "bader_charges_e": {"H1": 0.72, "F2": -0.72}}, {"state": "the surface without its Zr atom and 4 F", "formula": "Zr₃₅O₄₈F₄₄", "other_starts_relaxed_by_dft_lie_higher_by_eV": [0.06, 0.09, 0.1, 0.12, 0.15, 1.17, 1.21, 1.3, 1.33, 1.37], "bonded_neighbours_Å": {"F123": "Zr105 1.89", "F126": "Zr111 1.89", "F121": "Zr102 1.89", "Zr105": "F123 1.89, F99 2.23, O92 2.12, O109 2.15, O89 2.19, O86 2.23, O79 2.25", "F124": "Zr106 1.90", "Zr112": "F127 1.88, F117 2.12, F100 2.24, F114 2.41, O85 2.06, O109 2.15, O89 2.16", "Zr106": "F124 1.90, F119 2.19, O88 2.11, O108 2.13, O85 2.16, O91 2.25, O80 2.30"}, "gap_eV": {"r²SCAN+rVV10": 4.55, "HSE06-D3(BJ)": 5.69}, "dipole_e_Å": 0.01, "positions_Å": "Zr105 8.45 9.46 14.56; Zr106 14.61 13.20 14.60; Zr112 11.37 10.92 15.24; F121 5.50 10.90 16.69; F123 8.24 9.57 16.44; F124 14.81 12.93 16.47; F126 4.81 7.33 17.01"}, {"state": "ZrF₂(CH₃COO)₂", "formula": "ZrC₄H₆O₄F₂", "other_starts_relaxed_by_dft_lie_higher_by_eV": [0.06], "bonded_neighbours_Å": {"Zr1": "F2 1.90, F3 1.90, O11 2.15, O4 2.15, O14 2.26, O7 2.26, C12 2.57, C5 2.57"}, "bader_charges_e": {"Zr1": 2.75, "F2": -0.69, "F3": -0.69, "O4": -1.24, "O7": -1.25, "O11": -1.24, "O14": -1.25}, "homo_lumo_gap_eV": {"r²SCAN+rVV10": 5.49, "HSE06-D3(BJ)": 6.85}, "positions_Å": "Zr1 8.18 7.87 9.59; F2 9.88 7.02 9.43; F3 6.95 6.47 9.23; O4 7.72 8.02 11.68; C5 8.42 9.10 11.84; C6 8.46 9.75 13.17; O7 9.03 9.56 10.84; H8 9.19 10.56 13.18; H9 8.69 9.01 13.94; H10 7.47 10.15 13.40; O11 8.37 9.05 7.81; C12 7.31 9.75 8.06; C13 6.91 10.83 7.13; O14 6.66 9.48 9.11; H15 7.66 11.63 7.19; H16 6.91 10.46 6.11; H17 5.94 11.23 7.40"}, {"state": "ZrF₄", "formula": "ZrF₄", "bonded_neighbours_Å": {"Zr1": "F5 1.90, F3 1.90, F2 1.90, F4 1.90"}, "bader_charges_e": {"Zr1": 2.75, "F5": -0.69}}]}, "notes_on_the_results": {"doubts": ["In the surface with 1 CH₃COO on its Zr atom and 1 F fewer, 5 atoms that lay over 6 Å from the site have moved by over 0.9 Å, so its energy includes a wider rearrangement, and may depend on the cell.", "In the surface with 2 CH₃COO on its Zr atom and 2 F fewer, 5 atoms that lay over 6 Å from the site have moved by over 0.9 Å, so its energy includes a wider rearrangement, and may depend on the cell."]}, "run_times": ["r²SCAN+rVV10 relaxation in our DFT code, with the learned potential PET-MAD choosing the steps, 50 runs (127 to 144 atoms): 41 to 341 s each on 16 vCPUs (AMD EPYC, AMD EPYC 9755, Intel Xeon).", "r²SCAN+rVV10 single point in our DFT code, with a search for lower electronic states, 50 runs (127 to 144 atoms): 79 to 818 s each on 16 vCPUs (AMD EPYC, AMD EPYC 9755, Intel Xeon, Intel Xeon 6975P-C).", "search for low forms with the learned potential PET-MAD and D3(BJ), 12 runs (127 to 144 atoms): 934 to 5,855 s each on 16 vCPUs (AMD EPYC, Intel Xeon).", "search for low forms with the learned potential PET-MAD and D3(BJ), 2 runs (132 atoms): 2,909 to 4,368 s each on 32 vCPUs (AMD EPYC, Intel Xeon).", "rev-vdW-DF2 single point in our DFT code, with a search for lower electronic states, 5 runs (127 to 144 atoms): 92 to 174 s each on 16 vCPUs (AMD EPYC 9755).", "RPBE single point in our DFT code, with a search for lower electronic states, 5 runs (127 to 144 atoms): 79 to 123 s each on 16 vCPUs (AMD EPYC 9755).", "HSE06-D3(BJ) single point in our DFT code, with a search for lower electronic states, 5 runs (127 to 144 atoms): 18 to 37 s each on one H100.", "ωB97M-V single point in our DFT code, with a search for lower electronic states, 5 runs (127 to 144 atoms): 46 to 65 s each on one H100.", "search for a molecule's low forms with the learned potential OrbMol-v2, 4 runs (2 to 17 atoms): 13 to 82 s each on 8 vCPUs (AMD EPYC, Intel Xeon).", "r²SCAN+rVV10 relaxation of a molecule in our DFT code, with the learned potential OrbMol-v2 choosing the steps, 5 runs (2 to 17 atoms): 12 to 90 s each on 16 vCPUs (AMD EPYC, Intel Xeon).", "r²SCAN+rVV10 single point of a molecule in our DFT code, with a search for lower electronic states, 3 runs (2 to 8 atoms): 32 to 44 s each on 8 vCPUs (AMD EPYC).", "rev-vdW-DF2 single point of a molecule in our DFT code, with a search for lower electronic states, 3 runs (2 to 8 atoms): 18 to 25 s each on 8 vCPUs (AMD EPYC).", "RPBE single point of a molecule in our DFT code, with a search for lower electronic states, 3 runs (2 to 8 atoms): 9 to 12 s each on 8 vCPUs (AMD EPYC).", "HSE06-D3(BJ) single point of a molecule in our DFT code, with a search for lower electronic states, 2 runs (2 to 8 atoms): 19 to 28 s each on 8 vCPUs (AMD EPYC).", "ωB97M-V single point of a molecule in our DFT code, with a search for lower electronic states, 2 runs (2 to 8 atoms): 66 to 117 s each on 8 vCPUs (AMD EPYC).", "r²SCAN+rVV10 single point of a molecule in our DFT code, with a search for lower electronic states, 2 runs (17 atoms): 88 to 89 s each on 16 vCPUs (AMD EPYC 9755, Intel Xeon 6975P-C).", "rev-vdW-DF2 single point of a molecule in our DFT code, with a search for lower electronic states (17 atoms): 38 s on 16 vCPUs (Intel Xeon).", "RPBE single point of a molecule in our DFT code, with a search for lower electronic states (17 atoms): 35 s on 16 vCPUs (Intel Xeon).", "HSE06-D3(BJ) single point of a molecule in our DFT code, with a search for lower electronic states (17 atoms): 11 s on one H100.", "ωB97M-V single point of a molecule in our DFT code, with a search for lower electronic states (17 atoms): 23 s on one H100.", "HSE06-D3(BJ) single point of a molecule in our DFT code, with a search for lower electronic states (5 atoms): 12 s on one H200.", "ωB97M-V single point of a molecule in our DFT code, with a search for lower electronic states (5 atoms): 14 s on one H200."]}